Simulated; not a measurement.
{"formula": "Rb6Au2H3Br", "space_group": "C2/m", "property": "spin–orbit splittings at the band edges", "method": {"name": "r²SCAN with spin–orbit coupling", "program": "dft", "known_error": "In our tests on 11 semiconductors with no atom heavier than tellurium, r²SCAN's split-off energies were typically 5% under the measured ones (in Carrier and Wei, arXiv:cond-mat/0403409), while its gaps are usually too narrow, and its spin splittings have had only one test against measurement (Sakano et al., arXiv:1205.3005)."}, "notes": ["The bands, and so the gap, were made self-consistent with spin–orbit coupling, with no atom moved.", "The crystal has an inversion, which with time reversal keeps every level twofold, so no band's spins are split.", "Coordinates of k are in the reciprocal axes of the conventional cell.", "The remaining notes are on the crystal's structure and ground state.", "In our tests on compounds of Rh, Ir, Pd, Pt or Au with oxygen or a halogen, the gap in r²SCAN+rVV10 was typically 30 to 50% narrower than HSE06's, which may itself be too wide."], "caution": "The crystal's structure or ground state is in some doubt; see the notes after the results.", "structure": {"cell": {"a": 19.953, "b": 4.616, "c": 8.807, "beta": 111.37}, "sites": [["Rb", "4i", 0.1501, 0, 0.1692], ["Rb", "4i", 0.1811, 0, 0.6302], ["Rb", "4i", 0.5095, 0, 0.7794], ["Au", "4i", 0.2961, 0, 0.053], ["H", "2a", 0, 0, 0], ["H", "4i", 0.3367, 0, 0.6159], ["Br", "2c", 0, 0, 0.5]], "relaxed_in": "r²SCAN+rVV10", "starting_structure": "a calculated one from the Alexandria database"}, "values": {"r²SCAN_gap_without_the_coupling_eV": 1.55, "r²SCAN_gap_with_the_coupling_eV": 1.55, "valence_top_at": "zone-boundary point k = (1, 0, 0)", "conduction_bottom_at": "Γ", "valence_spin_splitting_meV": 0, "valence_spin_splitting_coefficient_α_eV_Å": 0, "conduction_spin_splitting_meV": 0, "conduction_spin_splitting_coefficient_α_eV_Å": 0}, "ground_state": {"method": "r²SCAN+rVV10", "program": "dft", "energy_above_hull_meV_per_atom": 30, "magnetic_order": "none"}, "notes_on_the_results": {"notes": ["Without the coupling, neither edge is a threefold level that lies clear of the other bands, so no split-off energy is given.", "The remaining notes are on the crystal's structure and ground state.", "The crystal's relaxation moved far from the starting structure."]}, "run_times": {"this_property": ["r²SCAN single point (12 atoms, 24 k-points): 6 s on 4 vCPUs (Intel Xeon).", "r²SCAN single point (12 atoms, 135 k-points): 14 s on 16 vCPUs (Intel Xeon).", "r²SCAN single point with band energies (12 atoms, 24 k-points, bands at 65 k-points): 17 s on 16 vCPUs (Intel Xeon).", "r²SCAN single point with band energies (12 atoms, 24 k-points, bands at 10 k-points): 9 s on 4 vCPUs (Intel Xeon).", "r²SCAN+SOC single point with band energies (12 atoms, 24 k-points, with a search for the band edges over many further k-points): 16 s on 16 vCPUs (Intel Xeon).", "Together these used 14 vCPU-minutes."]}}